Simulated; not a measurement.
{"formula": "C6H12N2S2", "space_group": "P2_1/c", "property": "effective masses", "method": {"name": "r²SCAN+rVV10 without spin–orbit coupling or phonons, as the bare bands' conductivity masses, averaged over each edge's carriers at 300 K", "program": "The DFT code and BoltzTraP2 26.3.1", "known_error": "We have no test on crystals of molecules, whose masses depend strongly on the functional, and whose real carriers often hop as small polarons."}, "notes": ["A carrier's mass is the harmonic mean over directions.", "The distance to the next band is the least at one k-point, among the states within 0.1 eV of the edge.", "Coordinates of k are in the reciprocal axes of the conventional cell.", "The remaining notes are on the crystal's structure and ground state.", "In a crystal of molecules, the gap in r²SCAN+rVV10 was typically 35 to 45% narrower than by G₀W₀ in our tests."], "values": {"electron_mass_mₑ": 2.4, "electron_masses_by_direction_mₑ": {"at 4° from the normal to the bc plane": 1.2, "along b": 3.4, "at 4° from c": 11}, "electron_density_of_states_mass_mₑ": 4.8, "effective_density_of_conduction_states_at_300_K_per_cm3": 2.6e+20, "conduction_bottom_at": "near k = (0.26, 0, −0.45)", "distance_to_the_next_conduction_band_eV": 0.0, "hole_mass_mₑ": 2.2, "hole_masses_by_direction_mₑ": {"along b": 1.4, "at 6° from the normal to the ab plane": 2.7, "at 6° from a": 3.5}, "hole_density_of_states_mass_mₑ": 2.1, "effective_density_of_valence_states_at_300_K_per_cm3": 7.8e+19, "valence_top_at": "Γ", "distance_to_the_next_valence_band_eV": 0.12}, "structure": {"cell": {"a": 9.479, "b": 4.847, "c": 10.156, "beta": 123.11}, "sites": [["C", "4e", 0.0391, 0.1056, 0.0662], ["C", "4e", 0.2405, 0.6196, 0.8036], ["C", "4e", 0.3609, 0.09, 0.3035], ["H", "4e", 0.0422, 0.7128, 0.9695], ["H", "4e", 0.0599, 0.1571, 0.2724], ["H", "4e", 0.2433, 0.6889, 0.248], ["H", "4e", 0.2728, 0.6673, 0.9221], ["H", "4e", 0.3859, 0.2617, 0.3834], ["H", "4e", 0.48, -0.0019, 0.3333], ["N", "4e", 0.071, 0.5016, 0.712], ["S", "4e", 0.2488, 0.2096, 0.1013]], "relaxed_in": "r²SCAN+rVV10", "starting_structure": "a measured one from the Crystallography Open Database"}, "ground_state": {"method": "r²SCAN+rVV10", "program": "dft", "energy_above_hull_meV_per_atom": 147, "magnetic_order": "none"}, "notes_on_the_results": {"notes": ["The remaining notes are on the crystal's structure and ground state.", "Its volume ends 6% smaller than in the measured structure from which it began. The calculation leaves out thermal and zero-point expansion.", "Another structure of this formula, in space group C2/c, made of separate C₆H₁₀N₂ and SH groups, lies 16 meV per atom below the crystal."]}, "run_times": {"this_property": ["r²SCAN+rVV10 single point with band energies, 7 runs (44 atoms, 32 k-points): from 5 s (bands at 1 k-point) to 21 s (bands at 320 k-points) on 16 vCPUs (AMD EPYC), summing to 1.8 min.", "BoltzTraP2, band interpolation and Boltzmann transport (44 atoms, 7 bands, 802 irreducible k-points): 35 s on 4 vCPUs (AMD EPYC).", "Together these used 30 vCPU-minutes."]}}